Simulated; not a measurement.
{"formula": "Yb4As2O", "space_group": "I4/mmm", "property": "band gap", "method": {"name": "HSE06, without phonons or spin–orbit coupling, but for the values that name the coupling", "program": "dft", "known_error": "In our tests on two compounds of divalent ytterbium, HSE06's gap without spin–orbit coupling was 0.3 and 0.85 eV narrower than the measured one."}, "notes": ["The change that spin–orbit coupling makes to the gap is from HSE06 made self-consistent with it.", "HSE06 puts ytterbium's filled 4f levels too high, so a gap that starts from them is too narrow, and far too narrow with the coupling.", "Coordinates of k are in the reciprocal axes of the conventional cell.", "The remaining notes are on the crystal's structure and ground state.", "r²SCAN binds trivalent Yb too weakly, by about 0.6 eV for each Yb atom beyond its usual error, and divalent YbCl₂ by 0.4, in our tests against measurement."], "caution": "Some of these results are doubtful; see the notes after them.", "structure": {"cell": {"a": 4.504, "c": 15.134}, "sites": [["Yb", "4c", 0, 0.5, 0], ["Yb", "4e", 0, 0, 0.1717], ["As", "4e", 0, 0, 0.3644], ["O", "2a", 0, 0, 0]], "relaxed_in": "r²SCAN", "starting_structure": "a calculated one from the Materials Project"}, "values": {"band_gap_eV": 0.41, "gap_type": "indirect", "valence_top_at": "Γ", "conduction_bottom_at": "zone-boundary point k = (0, 0, 1)", "least_direct_gap_eV": 0.57, "least_direct_gap_at": "zone-boundary point k = (0, 0, 1)", "band_gap_with_spin_orbit_eV": 0.0}, "ground_state": {"method": "r²SCAN", "program": "dft", "energy_above_hull_meV_per_atom": 22, "band_gap_eV": 0.0, "band_gap_with_spin_orbit_eV": 0.0, "magnetic_order": "none"}, "notes_on_the_results": {"notes": ["With the coupling, any gap is under 0.05 eV.", "The remaining notes are on the crystal's structure and ground state.", "r²SCAN puts ytterbium's filled 4f states too high, which often closes a gap. In that functional the crystal's electrons nearly fill whole bands, so the real one may well be a semiconductor.", "Spin–orbit coupling takes the ground state's density of states at the Fermi level from 0.14 to 1.02 per eV per atom. So large a change may come from a sharp peak, and is then unreliable."]}, "run_times": {"this_property": ["HSE06 single point with band energies, 4 runs (7 atoms, 147 k-points): from 1.9 min (bands at 3 k-points) to 3.3 min (bands at 8 k-points) on 16 vCPUs (AMD EPYC), summing to 10 min.", "HSE06+SOC single point with band energies (7 atoms, 147 k-points, bands at 2 k-points): 6.4 min on 32 vCPUs (AMD EPYC).", "Together these used 6.1 vCPU-hours."]}}